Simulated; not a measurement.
{"formula": "Ag3SnTe3", "space_group": "R-3", "property": "Mössbauer parameters", "of": {"nucleus": "119Sn"}, "method": {"name": "r²SCAN+rVV10", "program": "dft", "known_error": "In our tests its isomer shifts missed 27 measured ones by 0.12 mm/s on average, and its splittings were typically a quarter off, and too large for tin(II)."}, "notes": ["The parameters are for atoms at rest. Velocities are for the γ ray of 23.87 keV. The splitting has the sign of eQVzz, for the excited level's tabulated quadrupole moment Q of −132 mb (Stone, IAEA, INDC(NDS)-0833, 2021).", "The isomer shift is against CaSnO₃ or SnO₂, from the density at the nucleus by a straight line that is fitted to the measured shifts of 27 sites. How well it ranks similar crystals hasn't been tested.", "Spin–orbit coupling is left out, which can move the gradients at and beside Sn and Te. In our tests it moved some heavy elements' by next to nothing, and Bi's in Bi₂Se₃ by over half.", "The remaining notes are on the crystal's structure and ground state.", "r²SCAN+rVV10 puts Cu's and Ag's filled d levels too high, so such a compound's gap is typically 0.6 to 1.1 eV too narrow, and can close."], "structure": {"cell": {"a": 7.584, "c": 22.692}, "sites": [["Ag", "18f", 0.0074, 0.3622, 0.3652], ["Sn", "6c", 0, 0, 0.167], ["Te", "18f", 0.0015, 0.6811, 0.4265]], "relaxed_in": "r²SCAN+rVV10", "starting_structure": "a calculated one from the Alexandria database"}, "values": {"sites": {"Sn": {"isomer_shift_mm_per_s": 2.97, "quadrupole_splitting_mm_per_s": -0.17, "Vzz_1e21_V_per_m2": 2.03, "asymmetry": 0, "Vzz_axis": "along c"}}}, "ground_state": {"method": "r²SCAN+rVV10", "program": "dft", "energy_above_hull_meV_per_atom": 45, "magnetic_order": "none"}, "notes_on_the_results": {"notes": ["By Löwdin's projections, Sn's valence shell holds 1.73 s and 2.04 p electrons, of which the p orbital along the axis of Vzz holds 0.68 electrons, and the two across it 0.68 each on average. These counts move charge from anions to cations, so they compare only between sites with like neighbours, and to about 0.03 electron. In our tests an imbalance of under 0.2 electron followed the gradient poorly. In a few test crystals an s electron was worth about +3.6 mm/s of shift, and a p electron −0.4."]}, "run_times": {"this_property": ["r²SCAN+rVV10 single point with electric field gradients, 2 runs (14 atoms): 18 s (245 k-points) and 35 s (648 k-points) on 16 vCPUs (Intel Xeon).", "r²SCAN+rVV10 single point (14 atoms, 245 k-points): 32 s on 16 vCPUs (Intel Xeon).", "Together these used 23 vCPU-minutes."]}}